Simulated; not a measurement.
{"formula": "Li6O(PO4)Cl", "space_group": "F-43m", "property": "second-order optical susceptibility", "method": {"name": "r²SCAN perturbation theory to third order, for the electrons at low frequency with the ions held", "program": "The DFT code, with our own scripts for the figures over directions", "known_error": "In our tests on 17 crystals with gaps over 1.5 eV in r²SCAN, a main entry was typically 15% from the one measured with infrared light and at worst 3 times it, in NaNO₂, and small entries were far rougher."}, "notes": ["The response has local fields but no excitons, and keeps r²SCAN's own gap, which is about 6.3 eV on its k-mesh, though a mesh can miss the band edges.", "d is half of χ⁽²⁾, in Voigt's notation with x, y and z along a, b and c. Symmetry, and Kleinman's at low frequency, gives the entries that aren't listed, and all change sign in the inverted crystal.", "A powder's d is Kurtz and Perry's root mean square over orientations, which ignores phase matching. The largest d is a size, without its sign.", "Miller's ratio is the powder's d over the cube of the mean linear susceptibility.", "A direction in square brackets is a lattice vector's.", "The remaining notes are on the crystal's structure and ground state.", "The gap in r²SCAN is typically 20 to 30% too narrow, by our tests."], "caution": "Some of these results are doubtful; see the notes after them.", "structure": {"cell": {"a": 8.207}, "sites": [["Li", "24f", 0.2334, 0, 0], ["P", "4c", 0.25, 0.25, 0.25], ["O", "4a", 0, 0, 0], ["O", "16e", 0.3586, 0.3586, 0.3586], ["Cl", "4d", 0.75, 0.75, 0.75]], "relaxed_in": "r²SCAN", "starting_structure": "a calculated one from the Materials Project"}, "values": {"powder_d_pm_per_V": 0.27, "largest_d_with_pump_and_harmonic_polarised_alike_pm_per_V": 0.37, "light_polarised_for_that_d": "along [111]", "d_pm_per_V": {"d14": -0.32}, "refractive_index": 1.61, "miller_ratio_pm_per_V": 0.066}, "ground_state": {"method": "r²SCAN", "program": "dft", "energy_above_hull_meV_per_atom": 5, "magnetic_order": "none"}, "notes_on_the_results": {"notes": ["A vibration at Γ is imaginary, at 99i cm⁻¹, so in r²SCAN the crystal would distort, unless zero-point motion or heat holds it. The values are for the structure as it stands."]}, "run_times": {"this_property": ["r²SCAN DFPT Raman tensors and χ⁽²⁾ with their ground state (13 atoms, 3×3×3 k-mesh, 4×4×4 k-mesh for the density and further k-points of its own for the field's response): 13 s on 16 vCPUs (Intel Xeon)."]}}